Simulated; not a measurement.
{"formula": "Co5NiGa6", "space_group": "Cmmm", "property": "relaxed structure and formation energy", "method": {"name": "r²SCAN", "program": "dft", "known_error": "On magnetic metals in our tests, it missed measured formation enthalpies by 0.08 eV per atom and volumes by 2% on average. Its competing phases and elements may have used any of our builds. Put on one zero, their energies agreed within 0.13 meV per atom in nine of ten, but about one magnetic run in fifty ended in another state."}, "notes": ["A learned potential took the relaxation's first steps, and DFT finished it. No distortion of lower symmetry was looked for, except any that an order of spins or orbitals brings, so the crystal may be unstable against one.", "The hull is built from a list of measured and predicted phases of these elements, in the same method. Most of those were relaxed by a learned potential and then loosely by DFT, which in a few left the potential's cell as it was.", "In our tests the cohesive energies of 22 transition metals missed by 0.4 eV per atom on average, and a compound carries its elements' errors in proportion.", "The states at the Fermi level are averaged over about 0.1 eV.", "A label such as Co1 counts that element's sites, in the structure's order.", "The formation energy is relative to ferromagnetic fcc Co (lower in r²SCAN than its usual form), ferromagnetic fcc Ni and α-Ga.", "Our list of phases has no other structure of this formula, so none was compared.", "r²SCAN puts the magnetic metals Cr, Fe and Co too low in energy beside many of their compounds, so one that has been made can seem unstable, most of all where that element is among its competing phases. In our tests, the formation energies of CoSb, Co₂P, Zr₂Co, HfCo₂, FeGe, FeSi and Cr₃Si lay about 0.1 to 0.2 eV per atom above measured ones, but those of Pt's alloys with Cr or Fe (CrPt₃, FePt, FePt₃ and Fe₃Pt) lay about as far below.", "r²SCAN can give a metal moments that are too large, or that the real one lacks, and can choose the wrong order."], "values": {"formation_energy_eV_per_atom": -0.222, "energy_above_hull_meV_per_atom": 9, "cohesive_energy_eV_per_atom": 4.0, "band_gap_eV": 0.0, "states_at_fermi_level_per_eV_per_atom": 0.24, "unenhanced_sommerfeld_coefficient_mJ_per_K2_per_mol_of_atoms": 0.57, "density_g_per_cm3": 9.08, "volume_Å3_per_atom": 11.77, "magnetic_order": "ferrimagnetic", "kind_of_order_is_decided_in_this_method": true, "net_moment_μB_per_formula_unit": 0.01, "dimensions_of_bonding": 3, "is_polar": false, "nearest_neighbours_Å": {"Co–Ga": 2.47, "Ni–Ga": 2.49}, "neighbours": {"Co1": "8 Ga (4 at 2.47 and 4 at 2.49 Å), 2 Ni at 2.82 Å and 4 Co at 2.89 Å", "Co2": "8 Ga at 2.47 Å and 6 Co (2 at 2.82, 2 at 2.89 and 2 at 2.90 Å)", "Co3": "8 Ga (2 at 2.47, 4 at 2.49 and 2 at 2.50 Å), 4 Co (2 at 2.82 and 2 at 2.93 Å) and 2 Ni at 2.87 Å", "Ni": "8 Ga (4 at 2.49 and 4 at 2.50 Å) and 6 Co (2 at 2.82 and 4 at 2.87 Å)", "Ga1": "6 Co at 2.47 Å, 2 Ni at 2.49 Å and 6 Ga (1 at 2.77, 1 at 2.86 and 4 at 2.90 Å)", "Ga2": "7 Co (3 at 2.47, 3 at 2.49 and 1 at 2.50 Å), 1 Ni at 2.50 Å and 6 Ga at 2.79 to 2.90 Å"}, "lowest_mixture_of_other_formulas": [{"formula": "CoGa", "space_group": "Pm-3m", "share_of_atoms": 0.75, "formation_energy_eV_per_atom": -0.189, "structure_is_from": "the Materials Project"}, {"formula": "Ni2Ga3", "space_group": "P-3m1", "share_of_atoms": 0.208, "formation_energy_eV_per_atom": -0.426, "structure_is_from": "the Materials Project"}, {"formula": "Co", "share_of_atoms": 0.042}], "energy_above_that_mixture_meV_per_atom": 9}, "structure": {"cell": {"a": 4.085, "b": 12.262, "c": 5.638}, "sites": [["Co", "2a", 0, 0, 0], ["Co", "4i", 0, 0.3338, 0], ["Co", "4j", 0, 0.3359, 0.5], ["Ni", "2d", 0, 0, 0.5], ["Ga", "4l", 0, 0.5, 0.246], ["Ga", "8n", 0, 0.168, 0.2479]], "relaxed_in": "r²SCAN", "before_relaxation": {"source": "a calculated one from the Alexandria database", "space_group": "Cmmm", "cell": {"a": 4.082, "b": 12.246, "c": 5.804}, "sites": [["Co", "2a", 0, 0, 0], ["Co", "4i", 0, 0.3348, 0], ["Co", "4j", 0, 0.3345, 0.5], ["Ni", "2d", 0, 0, 0.5], ["Ga", "4l", 0, 0.5, 0.248], ["Ga", "8n", 0, 0.1679, 0.2489]]}}, "notes_on_the_results": {"notes": ["The relaxed crystal is itself among the listed phases, one from Alexandria."]}, "run_times": {"relaxation_and_ground_state": ["The learned potential PET-OMat, first guess at the structure, which DFT may not use (12 atoms): 10 s on 4 vCPUs (AMD EPYC).", "r²SCAN single point, 2 runs (12 atoms): 15 s (72 k-points, spin-polarised) and 17 s (320 k-points, light settings) on 4 vCPUs (AMD EPYC).", "r²SCAN single point, 33 runs (spin-polarised): from 11 s (12 atoms, 320 k-points, light settings) to 93 s (24 atoms, 192 k-points, light settings) on 16 vCPUs (AMD EPYC), summing to 18 min.", "r²SCAN relaxation, 4 runs (spin-polarised): from 16 s (12 atoms, 270 k-points, 5 steps) to 42 s (24 atoms, 150 k-points, 5 steps) on 16 vCPUs (AMD EPYC), summing to 99 s.", "r²SCAN single point (24 atoms, 160 k-points, spin-polarised, light settings): 73 s on 16 vCPUs (AMD EPYC).", "r²SCAN single point with band energies (12 atoms, 576 k-points, bands at 261 k-points, spin-polarised): 35 s on 16 vCPUs (AMD EPYC).", "Together these used 5.7 vCPU-hours."]}}